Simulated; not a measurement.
{"formula": "YbPb", "space_group": "P4/mmm", "property": "Bader charges", "method": {"name": "r²SCAN, with Bader's analysis of the density", "program": "our DFT code", "known_error": "In our tests on over 100 crystals, our DFT code's and VASP's mean charges of an element differed by 0.01 e in the median, and by about 0.3 e at most, in perchlorates, where our DFT code's match a calculation with all the electrons."}, "notes": ["A Bader charge is not an oxidation state: in a salt it's usually smaller, and in an alloy it also counts how the atoms share the space.", "Our own script averages the atoms' charges, and gives any maximum of the density on a bond between two like atoms of a non-metal or metalloid to those atoms.", "Electrons between the atoms, as in an electride, count as an atom's unless the density has a maximum there.", "The values leave out spin–orbit coupling.", "The remaining notes are on the crystal's structure and ground state.", "r²SCAN binds trivalent Yb too weakly, by about 0.6 eV for each Yb atom beyond its usual error, and divalent YbCl₂ by 0.4, in our tests against measurement. It also puts Yb's filled 4f levels too high, which narrows the gap of a compound of divalent Yb or closes it."], "caution": "The crystal's structure or ground state is in some doubt; see the notes after the results.", "values": {"mean_charges_e": {"Yb": 1.24, "Pb": -1.24}, "mean_basin_volumes_Å3": {"Yb": 19.1, "Pb": 37.6}}, "structure": {"cell": {"a": 3.571, "c": 4.44}, "sites": [["Yb", "1a", 0, 0, 0], ["Pb", "1d", 0.5, 0.5, 0.5]], "relaxed_in": "r²SCAN", "starting_structure": "a measured one from the Crystallography Open Database"}, "ground_state": {"method": "r²SCAN", "program": "our DFT code", "energy_above_hull_meV_per_atom": 0, "magnetic_order": "none"}, "notes_on_the_results": {"notes": ["The remaining notes are on the crystal's structure and ground state.", "Learned potentials relaxed some other structures of this formula and put them higher, and DFT didn't calculate them, so one may still be lower.", "Spin–orbit coupling takes the ground state's density of states at the Fermi level from 0.65 to 1.14 per eV per atom. So large a change may come from a sharp peak, and is then unreliable."]}, "run_times": {"this_property": ["Our DFT code, r²SCAN single point with Bader charges (2 atoms, 3,718 k-points): 12 s on 4 vCPUs (AMD EPYC)."]}}